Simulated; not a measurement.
{"formula": "CuFe2InSe4", "space_group": "I-42m", "property": "infrared spectrum", "method": {"name": "r²SCAN+U (U = 2.5 eV on Fe), from the harmonic vibrations at Γ and the Born charges, with those charges from Berry phases, and with the electronic permittivity in PBEsol+U (U = 3.5 eV on Fe)", "program": "dft", "known_error": "In our tests of r²SCAN on 200 measured infrared and Raman lines of 41 crystals, half of the frequencies were within 1.6% and nine in ten within 7%, soft ones worst, but no intensity was compared with a measurement; none of those tests was on a magnet or was in r²SCAN+U."}, "notes": ["By symmetry, the optical modes are 2A1 + 2B1, seen in Raman spectra alone; 4B2 + 6E, seen in both Raman and infrared spectra; and A2, seen in neither.", "Only a few kinds of bond are examined in naming a mode's motion, so it may also stretch others.", "The lines are at their harmonic, transverse frequencies. Stability away from Γ wasn't calculated. Intensities are areas, averaged over directions and for a mole of the formula as it's written. A relative one has the largest as 100, and is null where symmetry forbids the line. Brackets give the direction of the field that is absorbed. Only the main shares of the kinetic energy are given.", "The remaining notes are on the crystal's structure and ground state.", "r²SCAN's large moments can open a gap in a chalcogenide or pnictide of Fe, Co or Ni that is really a metal, as FeSe is, though a real gap may also be over twice as wide.", "r²SCAN can choose the wrong magnetic order, or give one to a crystal that really has none."], "values": {"infrared_active_lines": 10, "strongest_line_cm-1": 203, "its_intensity_km_per_mol": 391, "total_intensity_km_per_mol": 1211, "highest_polar_longitudinal_frequency_cm-1": 241, "lines": [{"frequency_cm-1": 59, "symmetry": "E (⊥ c)", "relative_intensity": 0, "raman_active": true, "kinetic_energy": "Se 41%, Fe 28%, Cu 17%"}, {"frequency_cm-1": 71, "symmetry": "B2 (∥ c)", "relative_intensity": 2, "raman_active": true, "kinetic_energy": "Cu 34%, In 34%, Se 32%"}, {"frequency_cm-1": 75, "symmetry": "E (⊥ c)", "relative_intensity": 0, "raman_active": true, "kinetic_energy": "Se 37%, In 23%, Cu 20%"}, {"frequency_cm-1": 93, "symmetry": "B1", "relative_intensity": null, "raman_active": true, "kinetic_energy": "Fe 53%, Se 47%"}, {"frequency_cm-1": 158, "symmetry": "E (⊥ c)", "relative_intensity": 2, "raman_active": true, "kinetic_energy": "Cu 47%, Fe 27%, Se 20%", "motion": "stretches Cu–Se"}, {"frequency_cm-1": 166, "symmetry": "B2 (∥ c)", "relative_intensity": 12, "raman_active": true, "kinetic_energy": "Cu 51%, Se 20%, In 17%", "motion": "stretches Cu–Se"}, {"frequency_cm-1": 169, "symmetry": "A2", "relative_intensity": null, "raman_active": false, "kinetic_energy": "Se 100%", "motion": "stretches Fe–Se"}, {"frequency_cm-1": 173, "symmetry": "A1", "relative_intensity": null, "raman_active": true, "kinetic_energy": "Se 100%"}, {"frequency_cm-1": 186, "symmetry": "A1", "relative_intensity": null, "raman_active": true, "kinetic_energy": "Se 100%"}, {"frequency_cm-1": 203, "symmetry": "E (⊥ c)", "relative_intensity": 100, "raman_active": true, "kinetic_energy": "Se 53%, In 37%"}, {"frequency_cm-1": 213, "symmetry": "E (⊥ c)", "relative_intensity": 75, "raman_active": true, "kinetic_energy": "Se 50%, Fe 49%", "motion": "stretches Fe–Se"}, {"frequency_cm-1": 213, "symmetry": "B2 (∥ c)", "relative_intensity": 6, "raman_active": true, "kinetic_energy": "Se 64%, In 29%"}, {"frequency_cm-1": 216, "symmetry": "E (⊥ c)", "relative_intensity": 45, "raman_active": true, "kinetic_energy": "Fe 51%, Se 47%", "motion": "stretches Fe–Se"}, {"frequency_cm-1": 223, "symmetry": "B2 (∥ c)", "relative_intensity": 68, "raman_active": true, "kinetic_energy": "Fe 66%, Se 32%", "motion": "stretches Fe–Se"}, {"frequency_cm-1": 225, "symmetry": "B1", "relative_intensity": null, "raman_active": true, "kinetic_energy": "Se 53%, Fe 47%", "motion": "stretches Fe–Se"}]}, "structure": {"cell": {"a": 5.681, "c": 11.637}, "sites": [["Cu", "2a", 0, 0, 0], ["Fe", "4d", 0, 0.5, 0.25], ["In", "2b", 0, 0, 0.5], ["Se", "8i", 0.2344, 0.2344, 0.1293]], "relaxed_in": "r²SCAN", "starting_structure": "a calculated one from the Materials Project"}, "ground_state": {"method": "r²SCAN", "program": "dft", "energy_above_hull_meV_per_atom": 55, "magnetic_order": "antiferromagnetic"}, "notes_on_the_results": {"notes": ["In r²SCAN the gap is under 0.3 eV, so the crystal was relaxed again in r²SCAN+U, with a U of 2.5 eV on Fe. These results are for that crystal, and the structure that is given is the one from which it began. The new cell is 2.9% larger, and its gap on the k-mesh is 1.09 eV. HSE06 gave no electronic permittivity. The response to a field didn't converge with the k-points of our usual mesh, and no finer one was run. So PBEsol stood in for HSE06, with a U of 3.5 eV on Fe. In our tests PBEsol+U's value was 8 to 34% above HSE06's in seven magnets, and 81% in one with a narrow gap, so it doesn't compare well with another crystal's in HSE06.", "The Born charges, as means over directions and each element's atoms, are 0.81 for Cu, 2.03 for Fe, 2.71 for In and −1.90 for Se. A line's dipole needn't follow from the mean Born charges, since their principal values run from −2.18 to −1.41 for Se."]}, "run_times": {"this_property": ["r²SCAN+U single point, 4 runs (8 atoms, spin-polarised): from 7 s (32 k-points, light settings) to 45 s (75 k-points) on 4 vCPUs (Intel Xeon), summing to 92 s.", "r²SCAN+U single point (8 atoms, 200 k-points, spin-polarised): 10 s on 16 vCPUs (AMD EPYC).", "r²SCAN+U search for the lowest filling of the orbitals, 2 runs (8 atoms, 16 k-points, spin-polarised, light settings): 6 to 57 s each on 4 vCPUs (Intel Xeon).", "r²SCAN+U relaxation (8 atoms, 75 k-points, spin-polarised, 5 steps): 35 s on 4 vCPUs (Intel Xeon Platinum 8488C).", "r²SCAN+U single point with band energies, 2 runs (8 atoms, 200 k-points, spin-polarised): 22 s (bands at 18 k-points) and 93 s (bands at 63 k-points) on 4 vCPUs (AMD EPYC).", "r²SCAN+U finite-difference Γ-point phonons with their ground state (8 atoms, 147 k-points, spin-polarised): 25 min on 4 vCPUs (Intel Xeon 6975P-C).", "r²SCAN+U single point with Berry-phase polarisation, 2 runs (8 atoms, 7×7×7 k-mesh, spin-polarised): 80 s to 2.0 min each on 16 vCPUs.", "r²SCAN+U single point with Berry-phase polarisation, 9 runs (8 atoms, 7×7×7 k-mesh, spin-polarised): 16 to 28 s each on one H100 GPU, summing to 3.4 min.", "HSE06 single point (8 atoms, 75 k-points, spin-polarised): 3.2 min on 16 vCPUs (Intel Xeon).", "HSE06 DFPT permittivity and Born charges with their ground state (8 atoms, 75 k-points, spin-polarised): 26 min on 32 vCPUs (AMD EPYC).", "PBEsol+U single point, 4 runs (8 atoms, spin-polarised): from 8 s (75 k-points) to 16 s (32 k-points, light settings) on 4 vCPUs, summing to 46 s.", "PBEsol+U single point (8 atoms, 200 k-points, spin-polarised): 4 s on one H100 GPU.", "PBEsol+U search for the lowest filling of the orbitals, 2 runs (8 atoms, 16 k-points, spin-polarised, light settings): 7 to 19 s each on 4 vCPUs (Intel Xeon 6975P-C).", "PBEsol+U single point with band energies, 2 runs (8 atoms, 200 k-points, spin-polarised): 39 s (bands at 13 k-points) and 93 s (bands at 97 k-points) on 4 vCPUs (Intel Xeon Platinum 8259CL).", "PBEsol+U DFPT permittivity and Born charges with their ground state (8 atoms, 147 k-points, 320-point k-mesh for the field's response in a reduced basis, spin-polarised): 3.0 min on one H100 GPU.", "PBEsol+U DFPT permittivity and Born charges with their ground state (8 atoms, 432 k-points, 1,536-point k-mesh for the field's response in a reduced basis, spin-polarised): 8.3 min on 32 vCPUs (AMD EPYC).", "Together these used 23 vCPU-hours and 6.4 min of an H100."]}}